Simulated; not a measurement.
{"formula": "NiP2O7", "space_group": "P-1", "property": "relaxed structure and formation energy", "method": {"name": "r²SCAN+U (U = 2.4 eV on Ni)", "program": "dft", "known_error": "On oxides and halides with a U in our tests, it missed measured formation enthalpies by 0.03 eV per atom and volumes by 1% on average. Its competing phases and elements may have used any of our builds. Put on one zero, their energies agreed within 0.13 meV per atom in nine of ten, but about one magnetic run in fifty ended in another state."}, "notes": ["DFT took every step of the relaxation. No distortion of lower symmetry was looked for, except any that an order of spins or orbitals brings, so the crystal may be unstable against one.", "The hull is built from a list of measured and predicted phases of these elements, in the same method. Most of those were relaxed by a learned potential and then loosely by DFT, which in a few left the potential's cell as it was.", "The energies of the metals with a U, and of O₂, F₂ and Cl₂, each have a shift that is fitted to measured formation enthalpies.", "A label such as P1 counts that element's sites, in the structure's order.", "The formation energy is relative to Ni's fitted energy, black P (measured enthalpies usually start from red P or else from white P, which lies higher) and O₂'s fitted energy.", "In our tests on oxides, the gap in r²SCAN with a U missed measured ones by 0.5 eV on average, and was about as often too wide as too narrow.", "r²SCAN+U can choose the wrong magnetic order, or give one to a crystal that really has none."], "caution": "Some of these results are doubtful; see the notes after them.", "values": {"formation_energy_eV_per_atom": -1.774, "energy_above_hull_meV_per_atom": 222, "band_gap_eV": 0.29, "gap_is_direct": false, "least_direct_gap_eV": 0.36, "density_g_per_cm3": 3.0, "volume_Å3_per_atom": 12.86, "magnetic_order": "ferromagnetic", "kind_of_order_is_decided_in_this_method": true, "net_moment_μB_per_formula_unit": 4.0, "dimensions_of_bonding": 3, "is_polar": false, "nearest_neighbours_Å": {"P–O": 1.5, "Ni–O": 2.0}, "neighbours": {"Ni": "6 O at 2.00 to 2.10 Å [NiO₆ octahedron, angles 81 to 94°]", "P1 and P2": "4 O at 1.50 to 1.60 Å", "O1": "1 P at 1.52 Å and 2 Ni at 2.07 and 2.10 Å", "O2, O3, O4 and O7": "1 P at 1.50 to 1.53 Å and 1 Ni at 2.00 to 2.01 Å (P–O–Ni 132 to 154°)", "O5": "2 P at 1.59 and 1.60 Å (140° apart)", "O6": "1 P at 1.54 Å"}, "shortest_distances_of_other_pairs_Å": {"Ni–Ni": 3.18}, "lowest_mixture_of_other_formulas": [{"formula": "NiP2O6", "space_group": "C2/c", "share_of_atoms": 0.9, "formation_energy_eV_per_atom": -2.218, "structure_is_from": "our own calculations"}, {"formula": "O2", "share_of_atoms": 0.1}], "energy_above_that_mixture_meV_per_atom": 222}, "structure": {"cell": {"a": 6.441, "b": 6.516, "c": 6.695, "alpha": 89.3, "beta": 113.36, "gamma": 94.08}, "sites": [["Ni", "2i", 0.1045, 0.357, 0.2044], ["P", "2i", 0.2216, 0.8524, 0.2454], ["P", "2i", 0.3487, 0.6137, 0.6572], ["O", "2i", 0.0603, 0.6688, 0.1305], ["O", "2i", 0.118, 0.0527, 0.2378], ["O", "2i", 0.1917, 0.6619, 0.7643], ["O", "2i", 0.2522, 0.4145, 0.5248], ["O", "2i", 0.3494, 0.7938, 0.4927], ["O", "2i", 0.4002, 0.9054, 0.1509], ["O", "2i", 0.4091, 0.4007, 0.1879]], "relaxed_in": "r²SCAN+U (U = 2.4 eV on Ni)", "before_relaxation": {"source": "a calculated one from the Alexandria database", "space_group": "P-1", "cell": {"a": 6.541, "b": 6.614, "c": 6.86, "alpha": 90.28, "beta": 113.58, "gamma": 93.08}, "sites": [["Ni", "2i", 0.1027, 0.3568, 0.2028], ["P", "2i", 0.2185, 0.8481, 0.249], ["P", "2i", 0.3416, 0.614, 0.6552], ["O", "2i", 0.0573, 0.6686, 0.1299], ["O", "2i", 0.117, 0.0517, 0.2312], ["O", "2i", 0.1977, 0.6608, 0.7743], ["O", "2i", 0.249, 0.418, 0.5215], ["O", "2i", 0.3247, 0.799, 0.4956], ["O", "2i", 0.406, 0.8887, 0.1696], ["O", "2i", 0.4133, 0.3947, 0.2003]]}}, "notes_on_the_results": {"notes": ["Through its 6 O, Ni shares an edge with 1 Ni, and corners with 6 P. Through its 4 O, each P shares corners with 3 Ni and 1 P (P–O–P 140°).", "Another structure of this formula, one from the Materials Project in space group P2_1, lies 30 meV per atom below the crystal. That structure has a formation energy of −1.803 eV per atom and 11.3 Å³ per atom, and is listed with 20 atoms in its primitive cell. On its own mesh of k-points, that structure's gap is 1.0 eV in r²SCAN+U.", "Occupations of the d shells' natural orbitals, out of 1 for each spin, with U = 2.4 eV on Ni: Ni, majority 1.00 × 4, 0.99 and minority 0.99, 0.98, 0.88, 0.14, 0.13.", "The electrons with a U may settle in several states, and this is the lowest that a search found in this cell.", "The band gap is indirect, from the zone-boundary point k = (0, 0.5, 0) to the zone-boundary point k = (0.5, −0.5, 0). Both edges of the gap belong to the minority spin. The least direct gap within one spin lies at the zone-boundary point k = (0.5, −0.5, 0). Here k is in the reciprocal axes of the conventional cell."]}, "run_times": {"relaxation_and_ground_state": ["The learned potential PET-OMat, first guess at the structure, which DFT may not use (20 atoms): 11 s on 4 vCPUs (Intel Xeon).", "r²SCAN+U single point, 55 runs: from 5 s (20 atoms, 80 k-points, light settings) to 87 s (80 atoms, 24 k-points, spin-polarised, light settings) on 16 vCPUs, summing to 23 min.", "r²SCAN+U single point, 4 runs (20 atoms, 3×3×3 k-mesh, spin-polarised, light settings): 18 s each on 4 vCPUs (Intel Xeon), summing to 72 s.", "r²SCAN+U search for the lowest filling of the orbitals, 4 runs (20 atoms, 12 k-points, spin-polarised, light settings): 28 s to 2.8 min each on 4 vCPUs (Intel Xeon), summing to 4.5 min.", "r²SCAN+U relaxation, 7 runs (20 atoms): from 21 s (96 k-points, 2 steps) to 60 s (80 k-points, spin-polarised, 6 steps) on 16 vCPUs, summing to 3.8 min.", "r²SCAN+U single point with band energies, 2 runs (20 atoms, 150 k-points, spin-polarised): 34 s (bands at 45 k-points) and 1.8 min (bands at 260 k-points) on 16 vCPUs (Intel Xeon).", "Together these used 8.1 vCPU-hours."]}}